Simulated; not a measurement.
{"material": "Pt(001) on In₂O₃(110) (bixbyite structure)", "family": "metal films on oxides and halides", "design": {"metal": "Pt(001)", "substrate": "In2O3(110)"}, "interface": "Pt(001) on In₂O₃(110) (bixbyite structure)", "metal_structure": "fcc", "model": "A clean film on a clean face, at 0 K. It is strained to a common cell with at least six of its atoms to a layer, and never to a smaller one or a multiple of that, even where the two lattices match, so it usually meets the face at many different sites. The work of adhesion is the work to part them, or twice the metal's surface energy if that is less. The contact angle follows from it by the Young–Dupré equation.", "method": "r²SCAN+rVV10 with PAW at 450 eV, in the DFT code. The learned potential PET-MAD searched for the face's reconstruction and the film's placing, and DFT relaxed the lowest that it found, with the ceramic's lower half held and the film's outer layers rigid. There is no dipole correction. Each material's crystal and surface energy, and an insulator's band edges, were calculated once beforehand, and aren't among this design's timed runs.", "check_against_measurements": {"summary": "The work of adhesion was compared with published wetting, mostly read at second hand (Harding 1970, Ogino 1973, Li 1992, Gladkikh 2015, and others). Nearly all is of liquid drops, whose works were divided by 0.78, the median ratio of the liquids' measured tensions to the calculated surface energies. On 46 pairs, changes were 0.73 J/m² off, against 0.84 for predicting none, but changes of substrate alone were no better than predicting none, and Fe, Co and Ni on silica came out about 1 J/m² too low. So the least change is supported only for a change of metal. A single contact angle, fitted to all pairs, does better, at 0.60. Pairs that reacted in the laboratory were left out, though some are allowed here, such as Ti on MgO. The angle was not scored, and the height and the barrier are unchecked. Three pairs that were found later, on Y₂O₃ and BaTiO₃, were missed by 0.4 to 0.6 J/m², and leave those figures nearly as they are. Only 16 of the listed crystals were compared, so the rest are unchecked, as are films of Sb, Bi and compounds.", "properties": {"work of adhesion": {"bar": "missed, with an error in a change of 0.73 J/m² where at most 0.45 was allowed, and 73% of signs right where 80% were needed", "least_change_taken_as_resolved": "0.8 J/m²"}}, "failed": {"a work of adhesion's change between two substrates": "an error in a change of 0.68 J/m², against a bar of 0.45 and 0.60 for predicting no change"}}, "warnings": ["A barrier below about 1 eV may be no barrier at all, since r²SCAN's Fermi level stops near its own conduction edge, which lies up to 0.8 eV below HSE06's."], "work_of_adhesion_J_per_m2": 1.81, "work_to_part_J_per_m2": 1.81, "work_to_part_before_sides_relax_J_per_m2": 2.38, "work_to_part_by_PET_MAD_J_per_m2": 1.32, "given_back_as_sides_relax_J_per_m2": {"film": 0.3, "ceramic": 0.27}, "contact_angle_degrees": 106, "metal_surface_energy_J_per_m2": 2.5, "ceramic_surface_energy_mean_of_both_faces_J_per_m2": 1.53, "first_layer_above_highest_ceramic_atom_angstrom": 2.04, "first_layer_to_nearest_ceramic_atom": {"Pt–O": {"least_angstrom": 2.08, "mean_angstrom": 2.63, "film_atoms": 9, "film_atoms_near_the_least": 5, "near_means_within_angstrom": 0.35}, "Pt–In": {"least_angstrom": 2.53, "mean_angstrom": 2.94, "film_atoms": 9, "film_atoms_near_the_least": 5, "near_means_within_angstrom": 0.35}}, "in_the_top_angstrom_of_a_cell_of_the_bare_face": "6 O and 4 In", "area_angstrom2": 72.5, "film_principal_strains": [0.0533, -0.0069], "angle_as_laid_between_film_shortest_in_plane_bond_and_face_shortest_repeat_degrees": 0.0, "k_mesh": [3, 3, 1], "electron_barrier_with_HSE06_edges_eV": 0.24, "ceramic_HSE06_gap_on_its_mesh_eV": 2.65, "barrier_range_over_the_middle_atoms_eV": 0.29, "barrier_definition": "The bulk's HSE06 conduction edge, lined up on the electrostatic potential at the slab's middle atoms, less the slab's r²SCAN+rVV10 Fermi level. The range is the span of those atoms' line-ups. That span is between single sites of a thin, relaxed slab, and isn't the mean's error. In 173 test designs the innermost atoms alone moved the mean by at most about 0.25 eV.", "bulk_HSE06_and_r2SCAN_edges_seconds_on_16_CPUs": 905, "structure_relaxed_by_PET_MAD": {"cell_angstrom": [[-2.924, 8.27, 0.0], [-8.772, 0.0, 0.0], [0.0, 0.0, 31.938]], "elements": ["O", "O", "In", "O", "In", "In", "O", "In", "O", "O", "In", "O", "O", "O", "In", "In", "O", "O", "O", "In", "O", "O", "In", "O", "In", "In", "O", "In", "O", "O", "In", "O", "O", "O", "In", "In", "O", "O", "O", "In", "O", "O", "In", "O", "In", "In", "O", "In", "O", "O", "In", "O", "O", "O", "In", "In", "O", "O", "O", "In", "O", "O", "In", "O", "In", "In", "O", "In", "O", "O", "In", "O", "O", "O", "In", "In", "O", "O", "O", "In", "Pt", "Pt", "Pt", "Pt", "Pt", "Pt", "Pt", "Pt", "Pt", "Pt", "Pt", "Pt", "Pt", "Pt", "Pt", "Pt", "Pt", "Pt", "Pt", "Pt", "Pt", "Pt", "Pt", "Pt", "Pt", "Pt", "Pt", "Pt", "Pt", "Pt", "Pt", "Pt", "Pt", "Pt", "Pt", "Pt"], "positions_angstrom": [[-2.297, 0.1, 5.5], [-5.029, 2.054, 5.558], [-7.102, 1.827, 5.794], [-2.67, 5.756, 5.714], [-7.319, 8.248, 5.914], [-10.227, 4.133, 5.922], [-9.108, 2.392, 5.707], [-4.64, 6.4, 6.093], [-6.766, 6.178, 6.046], [-9.488, 8.102, 6.023], [-1.639, 1.166, 7.237], [-9.19, 5.175, 7.426], [-6.83, 2.932, 7.524], [-2.48, 3.176, 7.482], [-4.596, 2.817, 7.577], [-10.438, 6.943, 7.495], [-4.889, 4.915, 7.729], [-3.763, 0.78, 7.808], [-3.724, 7.526, 7.733], [-7.096, 5.075, 7.827], [-9.633, 8.266, 9.02], [-0.692, 1.842, 9.082], [-10.03, 3.982, 9.168], [-6.516, 6.555, 9.336], [-7.315, 2.078, 9.428], [-4.37, 6.202, 9.388], [-2.23, 5.849, 9.417], [-4.593, 0.147, 9.639], [-5.168, 2.296, 9.661], [-7.938, 4.162, 9.713], [-10.425, 7.364, 10.9], [-4.986, 4.893, 11.02], [-2.061, 3.374, 11.035], [-3.862, 7.481, 11.066], [-1.264, 1.314, 11.177], [-7.112, 5.449, 11.177], [-3.351, 0.905, 11.279], [-7.818, 1.244, 11.336], [-8.344, 7.261, 11.34], [-4.188, 2.961, 11.419], [-8.085, 4.255, 12.667], [-10.736, 6.233, 12.708], [-4.187, 6.064, 12.716], [-5.414, 1.907, 12.932], [-1.46, 4.13, 12.983], [-4.378, -0.0, 12.965], [-6.272, 6.36, 13.05], [-7.501, 2.208, 13.216], [-0.94, 2.029, 13.249], [-3.609, 4.023, 13.322], [-7.505, 5.308, 14.528], [-3.347, 1.019, 14.626], [-3.868, 7.033, 14.613], [-8.336, 7.369, 14.683], [-10.417, 6.959, 14.724], [-4.591, 2.824, 14.777], [-7.826, 0.803, 14.929], [-9.629, 4.869, 14.966], [-6.696, 3.383, 14.929], [-1.263, 0.899, 15.009], [-3.792, 4.141, 16.299], [-6.522, 6.042, 16.306], [-7.094, 8.152, 16.333], [-9.51, 2.383, 16.58], [-4.361, 6.221, 16.552], [-7.338, 2.096, 16.595], [-5.186, 1.684, 16.64], [-1.685, 4.26, 16.855], [-10.969, 6.443, 16.794], [-2.065, -0.014, 16.912], [-4.704, 3.242, 18.12], [-7.922, 0.835, 18.364], [-7.845, 7.518, 18.345], [-6.755, 3.496, 18.009], [-7.079, 5.503, 18.316], [-1.313, 1.281, 18.364], [-9.236, 5.012, 18.495], [-4.768, 5.507, 18.572], [-2.65, 2.973, 18.55], [-9.974, 7.182, 18.443], [-4.915, 8.611, 20.705], [-5.938, 11.734, 20.555], [-8.463, 10.576, 20.645], [-11.072, 9.779, 20.464], [-6.932, 14.349, 20.426], [-9.484, 13.244, 20.863], [-12.086, 12.434, 20.443], [-7.562, 8.007, 20.471], [-13.057, 15.061, 20.94], [-3.205, 7.69, 22.564], [-4.116, 10.526, 22.449], [-6.718, 9.543, 22.517], [-9.334, 8.692, 22.568], [-5.113, 13.181, 22.609], [-7.648, 12.291, 22.579], [-10.346, 11.349, 22.549], [-8.708, 15.102, 22.585], [-11.255, 14.145, 22.624], [-4.943, 8.607, 24.475], [-5.918, 11.363, 24.475], [-8.517, 10.444, 24.475], [-11.116, 9.526, 24.475], [-6.893, 14.12, 24.475], [-9.492, 13.201, 24.475], [-12.091, 12.282, 24.475], [-7.542, 7.688, 24.475], [-13.065, 15.039, 24.475], [-3.156, 7.688, 26.438], [-4.131, 10.444, 26.438], [-6.73, 9.526, 26.438], [-9.329, 8.607, 26.438], [-5.106, 13.201, 26.438], [-7.705, 12.282, 26.438], [-10.304, 11.363, 26.438], [-8.679, 15.039, 26.438], [-11.278, 14.12, 26.438]]}, "structure_relaxed_by_DFT": {"cell_angstrom": [[-2.924, 8.27, 0.0], [-8.772, 0.0, 0.0], [0.0, 0.0, 31.938]], "elements": ["O", "O", "In", "O", "In", "In", "O", "In", "O", "O", "In", "O", "O", "O", "In", "In", "O", "O", "O", "In", "O", "O", "In", "O", "In", "In", "O", "In", "O", "O", "In", "O", "O", "O", "In", "In", "O", "O", "O", "In", "O", "O", "In", "O", "In", "In", "O", "In", "O", "O", "In", "O", "O", "O", "In", "In", "O", "O", "O", "In", "O", "O", "In", "O", "In", "In", "O", "In", "O", "O", "In", "O", "O", "O", "In", "In", "O", "O", "O", "In", "Pt", "Pt", "Pt", "Pt", "Pt", "Pt", "Pt", "Pt", "Pt", "Pt", "Pt", "Pt", "Pt", "Pt", "Pt", "Pt", "Pt", "Pt", "Pt", "Pt", "Pt", "Pt", "Pt", "Pt", "Pt", "Pt", "Pt", "Pt", "Pt", "Pt", "Pt", "Pt", "Pt", "Pt", "Pt", "Pt"], "positions_angstrom": [[-2.297, 0.1, 5.5], [-5.029, 2.054, 5.558], [-7.102, 1.827, 5.794], [-2.67, 5.756, 5.714], [-7.319, 8.248, 5.914], [-10.227, 4.133, 5.922], [-9.108, 2.392, 5.707], [-4.64, 6.4, 6.093], [-6.766, 6.178, 6.046], [-9.488, 8.102, 6.023], [-1.639, 1.166, 7.237], [-9.19, 5.175, 7.426], [-6.83, 2.932, 7.524], [-2.48, 3.176, 7.482], [-4.596, 2.817, 7.577], [-10.438, 6.943, 7.495], [-4.889, 4.915, 7.729], [-3.763, 0.78, 7.808], [-3.724, 7.526, 7.733], [-7.096, 5.075, 7.827], [-9.633, 8.266, 9.02], [-0.692, 1.842, 9.082], [-10.03, 3.982, 9.168], [-6.516, 6.555, 9.336], [-7.315, 2.078, 9.428], [-4.37, 6.202, 9.388], [-2.23, 5.849, 9.417], [-4.593, 0.147, 9.639], [-5.168, 2.296, 9.661], [-7.938, 4.162, 9.713], [-10.425, 7.364, 10.9], [-4.986, 4.893, 11.02], [-2.061, 3.374, 11.035], [-3.862, 7.481, 11.066], [-1.264, 1.314, 11.177], [-7.112, 5.449, 11.177], [-3.351, 0.905, 11.279], [-7.818, 1.244, 11.336], [-8.344, 7.261, 11.34], [-4.188, 2.961, 11.419], [-8.085, 4.253, 12.652], [-10.735, 6.227, 12.691], [-4.186, 6.059, 12.719], [-5.411, 1.904, 12.917], [-1.458, 4.124, 12.988], [-4.376, -0.002, 12.972], [-6.272, 6.354, 13.034], [-7.496, 2.206, 13.217], [-0.939, 2.023, 13.235], [-3.61, 4.017, 13.311], [-7.505, 5.302, 14.524], [-3.338, 1.013, 14.61], [-3.867, 7.027, 14.593], [-8.335, 7.36, 14.672], [-10.415, 6.951, 14.715], [-4.585, 2.82, 14.778], [-7.814, 0.791, 14.898], [-9.628, 4.863, 14.951], [-6.692, 3.377, 14.901], [-1.253, 0.892, 15.0], [-3.791, 4.132, 16.282], [-6.514, 6.041, 16.278], [-7.083, 8.15, 16.325], [-9.49, 2.374, 16.533], [-4.359, 6.208, 16.542], [-7.321, 2.082, 16.579], [-5.165, 1.686, 16.619], [-1.684, 4.241, 16.848], [-10.977, 6.431, 16.762], [-2.05, -0.02, 16.887], [-4.687, 3.229, 18.137], [-7.886, 0.821, 18.284], [-7.847, 7.514, 18.29], [-6.731, 3.511, 17.941], [-7.082, 5.495, 18.296], [-1.28, 1.266, 18.342], [-9.224, 5.009, 18.439], [-4.763, 5.502, 18.551], [-2.6, 2.964, 18.486], [-9.968, 7.166, 18.402], [-4.96, 8.59, 20.672], [-5.97, 11.675, 20.52], [-8.517, 10.574, 20.642], [-11.136, 9.756, 20.435], [-6.905, 14.346, 20.39], [-9.476, 13.226, 20.84], [-12.1, 12.468, 20.454], [-7.604, 7.997, 20.436], [-13.058, 15.082, 20.905], [-3.211, 7.724, 22.501], [-4.135, 10.521, 22.41], [-6.722, 9.559, 22.47], [-9.334, 8.706, 22.52], [-5.128, 13.199, 22.541], [-7.65, 12.299, 22.532], [-10.369, 11.364, 22.514], [-8.712, 15.105, 22.525], [-11.259, 14.156, 22.563], [-4.946, 8.614, 24.376], [-5.921, 11.371, 24.376], [-8.52, 10.452, 24.376], [-11.119, 9.533, 24.376], [-6.896, 14.128, 24.376], [-9.494, 13.209, 24.376], [-12.094, 12.29, 24.376], [-7.545, 7.696, 24.376], [-13.068, 15.047, 24.376], [-3.159, 7.696, 26.339], [-4.134, 10.452, 26.339], [-6.733, 9.533, 26.339], [-9.332, 8.614, 26.339], [-5.109, 13.209, 26.339], [-7.708, 12.29, 26.339], [-10.307, 11.371, 26.339], [-8.682, 15.047, 26.339], [-11.281, 14.128, 26.339]]}, "run_times": ["search of a film's placings with PET-MAD (116 atoms): 110 s on 16 vCPUs (Intel Xeon).", "r²SCAN+rVV10 relaxation of a slab, 5 runs (36 to 116 atoms): 62 to 315 s each on 16 vCPUs (Intel Xeon).", "r²SCAN+rVV10 levels of a slab (116 atoms): 95 s on 16 vCPUs (Intel Xeon)."]}